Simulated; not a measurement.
{"material": "HfO2 with Mg on 3.12% of the cation sites and W on 3.12% of the cation sites, stress-free", "series": ["Fluorite oxides with 1 Mg on cation sites and 1 W on cation sites, in a cell of 32 formula units, stress-free: the host changes", "HfO2 with 1 X on cation sites and 1 W on cation sites, in a cell of 32 formula units, stress-free: the element X changes", "HfO2 with n Mg on cation sites and n W on cation sites, in a cell of 32 formula units, stress-free: the number n changes"], "method": "Plane-wave PAW DFT in our DFT code, with static nuclei, in a neutral periodic cell of 32 formula units, Hf30MgWO64. Structures were searched with the learned potential PET-MAD, which also proposed the steps, and relaxed on r²SCAN+rVV10's forces at the k-point (¼, ¼, ¼). Values in r²SCAN, PBEsol and LDA are each relaxed again in that functional, on its own lattice, and HSE06's are single points on the r²SCAN+rVV10 structures. Energies, gaps and charges are taken on four k-points that include Γ, after a search for lower electronic states, which also tries spin in the main method, and in the others if the gap is narrow. A gap is between the last filled and the first empty level there, a defect's included. The smooth cutoff is centred at 570 eV, or 510 eV in HSE06. The cell's edges are free and its angles held, but for the monoclinic phase's own. The polar phase's long axis is a, its polar and spacer layers alternate along b, and its polar axis is c. Space groups are those of the pure oxides. Each phase was tested for a plateau by relaxing its atoms further, towards 0.001 eV/Å, and then its cell if they moved, and any fall of over 0.5 meV per formula unit was kept. The cations are in one fixed quasi-random arrangement. Coordinations are Hoppe's effective ones, with their weighted bond lengths. The search for the tetragonal phase leans against forms in which Hf and Zr lose their eighth bond, and of two searches for a sevenfold phase, one that keeps it whole is preferred to one that half collapses. Two cells' levels are lined up by the mean electrostatic potential at their O atoms. There is no vibrational, surface or interface energy.", "known_errors": ["The checks against measurements give mean differences, for r²SCAN+rVV10 unless another method is named. Our marks were set beforehand. A value's is in brackets, and changes between compositions or stresses have to be within 50% of their size, with 80% going the right way.", "The polar phase's lattice constants, against measured ones of HfO2 with Ce, Y or Zr and of ZrO2: 0.6% off on 16 values (mark 1%). This met our marks.", "The HSE06 gap, against a film of Hf0.5Zr0.5O2: 6% too high on 1 value (mark 10%). This met our marks.", "The tetragonal phase's energy over the monoclinic's at 0 K, against the heats of that change in hot HfO2 and ZrO2: 28% too high on 2 values (mark 30%); the change is 98% off. This missed our marks.", "Whether the dopants with which one lab found a high remanent polarisation (Y, La, Sr, Ba, Nd, Sm and Er) favour polar over monoclinic HfO2, at 6.25%, more than those with a low one (Al, Ga, In, Mg, Co and Ni): 42 of 42 pairs go the right way. This met our marks. The order within either group wasn't tested.", "Which way HfO2's phases move with more Y, Sr, Ba, Mg or Ce, against experiment: 5 of 6 go the right way. This met our marks. The wrong one is Mg's.", "Other dopants weren't checked, nor the effects of vacancies or strain.", "VASP's r²SCAN+rVV10 differs by 6% on 23 energies (of 36 meV per formula unit on average).", "In undoped crystals, on 33 energies (of 47 meV per formula unit on average), the differences from the RPA are 6% for r²SCAN+rVV10, 33% for r²SCAN, 13% for PBEsol, 35% for LDA and 50% for HSE06.", "A doped cell's stress-free phases are searched twice, the second time harder. So a lower form may remain.", "Another quasi-random arrangement of the dopants changed 84 energies between phases by 24% on average, and 28 meV per formula unit at most."], "energy_over_the_polar_phase_meV_per_formula_unit": {"monoclinic (P2₁/c)": {"r²SCAN+rVV10": -42.8, "r²SCAN": -59.4, "PBEsol": -58.5, "LDA": -47.9, "HSE06": -66.9, "methods_agree_on_the_sign": "yes"}, "antipolar orthorhombic (Pbca)": {"r²SCAN+rVV10": -19.3, "r²SCAN": -15.0, "PBEsol": -16.5, "LDA": -18.8, "HSE06": -12.1, "methods_agree_on_the_sign": "yes"}, "non-polar orthorhombic (Pbcn)": {"r²SCAN+rVV10": 47.3, "r²SCAN": 3.0, "PBEsol": 45.2, "LDA": 104.5, "HSE06": -20.9, "methods_agree_on_the_sign": "no"}}, "lowest_of_these": {"r²SCAN+rVV10": "monoclinic", "r²SCAN": "monoclinic", "PBEsol": "monoclinic", "LDA": "monoclinic", "HSE06": "monoclinic"}, "r²SCAN+rVV10_over_the_polar_phase_in_two_other_quasi_random_arrangements_searched_once_meV_per_formula_unit": [{"monoclinic": -45.7, "antipolar": -21.8, "tetragonal": 50.3, "Pbcn": 42.1}, {"monoclinic": -43.4, "antipolar": -16.1, "Pbcn": 43.1}], "changes": {"from": "HfO2, stress-free", "the monoclinic (P2₁/c) phase's energy over the polar phase's, in meV per formula unit": {"r²SCAN+rVV10": 1.4, "r²SCAN": 2.3, "PBEsol": 2.3, "LDA": 1.7, "HSE06": 2.4, "methods_agree_on_the_sign": "too close to tell"}, "the antipolar orthorhombic (Pbca) phase's energy over the polar phase's, in meV per formula unit": {"r²SCAN+rVV10": 0.5, "r²SCAN": 1.0, "PBEsol": 0.2, "LDA": -0.2, "HSE06": 1.3, "methods_agree_on_the_sign": "too close to tell"}, "the non-polar orthorhombic (Pbcn) phase's energy over the polar phase's, in meV per formula unit": {"r²SCAN+rVV10": -18.6, "r²SCAN": -17.4, "PBEsol": -17.4, "LDA": -18.5, "HSE06": -16.8, "methods_agree_on_the_sign": "yes"}, "the polar phase's gap, in eV": {"r²SCAN+rVV10": -2.24, "r²SCAN": -2.2, "PBEsol": -1.97, "LDA": -2.0, "HSE06": -2.36, "methods_agree_on_the_sign": "yes"}, "the polar phase's last filled and first empty levels, in eV": {"HSE06": [0.16, -2.2]}}, "phases": {"polar orthorhombic (Pca2₁)": {"search": "PET-MAD relaxed 51 starts, of which 51 kept this phase, and r²SCAN+rVV10 refined 2.", "r²SCAN+rVV10": {"a_b_c_A": [5.226, 5.009, 5.039], "volume_per_cation_site_A3": 32.98, "by_element": {"Mg": {"coordination": 6.3, "bond_A": 2.158, "bader_charge_e": 1.78}, "Hf": {"coordination": 6.7, "bond_A": 2.128, "bader_charge_e": 2.73}, "W": {"coordination": 6.4, "bond_A": 1.973, "bader_charge_e": 3.14}, "O": {"coordination": 3.4, "bond_A": 2.119, "bader_charge_e": -1.36}}, "mean_anion_shifts_from_fluorite_A": {"tetragonal_along_a": 0.353, "polar_along_c": 0.282, "antipolar_along_c": 0.286}, "rms_shift_from_the_pure_phase_A": 0.07}, "r²SCAN": {"a_b_c_A": [5.244, 5.022, 5.055]}, "PBEsol": {"a_b_c_A": [5.224, 5.01, 5.038]}, "LDA": {"a_b_c_A": [5.176, 4.969, 4.993]}, "gap_eV": {"r²SCAN+rVV10": 2.74, "r²SCAN": 2.78, "PBEsol": 2.41, "LDA": 2.37, "HSE06": 3.78}}, "monoclinic (P2₁/c)": {"search": "PET-MAD relaxed 51 starts, of which 51 kept this phase, and r²SCAN+rVV10 refined 2.", "r²SCAN+rVV10": {"a_b_c_A": [5.254, 5.083, 5.171], "angles_deg": [90.0, 90.0, 99.2], "volume_per_cation_site_A3": 34.08, "by_element": {"Mg": {"coordination": 6.0, "bond_A": 2.133, "bader_charge_e": 1.77}, "Hf": {"coordination": 6.7, "bond_A": 2.123, "bader_charge_e": 2.72}, "W": {"coordination": 6.3, "bond_A": 1.972, "bader_charge_e": 3.14}, "O": {"coordination": 3.4, "bond_A": 2.117, "bader_charge_e": -1.35}}}, "r²SCAN": {"a_b_c_A": [5.29, 5.106, 5.169], "angles_deg": [90.0, 90.0, 99.4]}, "PBEsol": {"a_b_c_A": [5.265, 5.09, 5.165], "angles_deg": [90.0, 90.0, 99.5]}, "LDA": {"a_b_c_A": [5.207, 5.041, 5.13], "angles_deg": [90.0, 90.0, 99.5]}, "gap_eV": {"r²SCAN+rVV10": 2.65, "r²SCAN": 2.63, "PBEsol": 2.28, "LDA": 2.28, "HSE06": 3.66}, "last_filled_and_first_empty_levels'_shifts_from_the_polar_phase_eV": {"HSE06": [0.01, -0.11]}}, "antipolar orthorhombic (Pbca)": {"search": "PET-MAD relaxed 51 starts, of which 51 kept this phase, and r²SCAN+rVV10 refined 2.", "r²SCAN+rVV10": {"a_b_c_A": [5.209, 4.983, 5.042], "volume_per_cation_site_A3": 32.72, "by_element": {"Mg": {"coordination": 6.4, "bond_A": 2.166, "bader_charge_e": 1.78}, "Hf": {"coordination": 6.8, "bond_A": 2.13, "bader_charge_e": 2.73}, "W": {"coordination": 6.6, "bond_A": 1.982, "bader_charge_e": 3.14}, "O": {"coordination": 3.4, "bond_A": 2.122, "bader_charge_e": -1.36}}}, "r²SCAN": {"a_b_c_A": [5.219, 4.999, 5.058]}, "PBEsol": {"a_b_c_A": [5.208, 4.984, 5.042]}, "LDA": {"a_b_c_A": [5.167, 4.941, 4.996]}, "gap_eV": {"r²SCAN+rVV10": 2.85, "r²SCAN": 2.85, "PBEsol": 2.5, "LDA": 2.5, "HSE06": 3.89}, "last_filled_and_first_empty_levels'_shifts_from_the_polar_phase_eV": {"HSE06": [-0.14, -0.04]}}, "tetragonal (P4₂/nmc)": {"search": "PET-MAD relaxed 51 starts, of which 6 kept this phase, and r²SCAN+rVV10 refined 3.", "not_found": "In r²SCAN+rVV10 it relaxed to a structure nearer to the polar phase. It ended 0.07 Å rms from the pure polar phase, with 0 atoms over 0.7 Å from its sites, and 2% of the way to another variant of it. That end lies at +0.0 meV per formula unit from the polar phase."}, "non-polar orthorhombic (Pbcn)": {"search": "PET-MAD relaxed 51 starts, of which 51 kept this phase, and r²SCAN+rVV10 refined 2.", "r²SCAN+rVV10": {"a_b_c_A": [5.71, 4.887, 5.197], "volume_per_cation_site_A3": 36.26, "by_element": {"Mg": {"coordination": 5.9, "bond_A": 2.105, "bader_charge_e": 1.77}, "Hf": {"coordination": 5.8, "bond_A": 2.077, "bader_charge_e": 2.74}, "W": {"coordination": 5.7, "bond_A": 1.914, "bader_charge_e": 3.18}, "O": {"coordination": 2.9, "bond_A": 2.069, "bader_charge_e": -1.36}}}, "r²SCAN": {"a_b_c_A": [5.736, 4.893, 5.214]}, "PBEsol": {"a_b_c_A": [5.714, 4.892, 5.194]}, "LDA": {"a_b_c_A": [5.641, 4.868, 5.141]}, "gap_eV": {"r²SCAN+rVV10": 3.34, "r²SCAN": 3.35, "PBEsol": 3.01, "LDA": 2.99, "HSE06": 4.38}, "last_filled_and_first_empty_levels'_shifts_from_the_polar_phase_eV": {"HSE06": [-0.33, 0.27]}}}, "r²SCAN+rVV10_structure_of_the_polar_phase": {"cell_A": [[10.452, 0.0, 0.0], [0.0, 10.018, 0.0], [0.0, 0.0, 10.078]], "fractional_positions": {"Mg": "0.0158 0.0032 0.0062", "Hf": "0.0179 0.0094 0.4980; 0.9827 0.2365 0.2460; 0.9852 0.2368 0.7515; 0.0149 0.5092 0.9994; 0.0135 0.5090 0.5023; 0.9818 0.7467 0.2523; 0.9822 0.7468 0.7558; 0.2306 0.0109 0.2458; 0.2300 0.0074 0.7520; 0.2601 0.2362 0.9920; 0.2674 0.2390 0.4997; 0.2336 0.5084 0.7514; 0.2666 0.7476 0.9968; 0.2643 0.7432 0.5029; 0.5151 0.0106 0.0003; 0.5170 0.0063 0.4998; 0.4885 0.2397 0.2530; 0.4837 0.2399 0.7496; 0.5173 0.5075 0.9984; 0.5179 0.5054 0.5023; 0.4838 0.7430 0.2481; 0.4852 0.7405 0.7492; 0.7362 0.0106 0.2465; 0.7351 0.0103 0.7514; 0.7690 0.2383 0.9990; 0.7693 0.2414 0.5007; 0.7334 0.5104 0.2494; 0.7355 0.5083 0.7510; 0.7697 0.7451 0.9987; 0.7652 0.7419 0.5014", "W": "0.2315 0.5105 0.2492", "O": "0.1340 0.1549 0.1276; 0.1189 0.1470 0.3746; 0.1328 0.1438 0.6223; 0.1231 0.1505 0.8707; 0.0725 0.4197 0.1918; 0.1900 0.4155 0.4186; 0.0687 0.4082 0.6775; 0.1839 0.4128 0.9340; 0.1436 0.6385 0.1319; 0.1169 0.6409 0.3722; 0.1343 0.6434 0.6255; 0.1163 0.6450 0.8786; 0.0690 0.9090 0.1873; 0.1863 0.9114 0.4305; 0.0666 0.9092 0.6760; 0.1841 0.9094 0.9269; 0.3811 0.1164 0.1245; 0.3680 0.1037 0.3739; 0.3828 0.1055 0.6232; 0.3688 0.1018 0.8736; 0.3105 0.3583 0.1928; 0.4358 0.3369 0.4331; 0.3161 0.3400 0.6798; 0.4305 0.3394 0.9319; 0.3767 0.5977 0.1300; 0.3554 0.6000 0.3685; 0.3841 0.6042 0.6222; 0.3680 0.6060 0.8751; 0.3191 0.8422 0.1772; 0.4350 0.8336 0.4315; 0.3166 0.8380 0.6815; 0.4365 0.8377 0.9325; 0.6322 0.1471 0.1250; 0.6188 0.1449 0.3745; 0.6336 0.1450 0.6244; 0.6146 0.1457 0.8755; 0.5644 0.4099 0.1811; 0.6850 0.4093 0.4297; 0.5669 0.4099 0.6813; 0.6829 0.4098 0.9312; 0.6303 0.6457 0.1248; 0.6121 0.6428 0.3753; 0.6340 0.6434 0.6251; 0.6186 0.6455 0.8745; 0.5643 0.9138 0.1831; 0.6850 0.9111 0.4308; 0.5650 0.9106 0.6803; 0.6820 0.9135 0.9331; 0.8804 0.1045 0.1234; 0.8695 0.1053 0.3730; 0.8841 0.1034 0.6224; 0.8620 0.1132 0.8687; 0.8210 0.3440 0.1795; 0.9376 0.3387 0.4308; 0.8182 0.3407 0.6789; 0.9365 0.3409 0.9324; 0.8864 0.6075 0.1261; 0.8641 0.6045 0.3769; 0.8843 0.6064 0.6268; 0.8676 0.6013 0.8766; 0.8130 0.8371 0.1844; 0.9349 0.8375 0.4328; 0.8140 0.8392 0.6812; 0.9299 0.8393 0.9290"}}, "run_times": ["one phase's search with PET-MAD, and its r²SCAN+rVV10 relaxations in our DFT code, 20 runs (96 atoms): 134 to 1,009 s each on 8 vCPUs (AMD EPYC, AMD EPYC 9755, Intel Xeon).", "tighter r²SCAN+rVV10 relaxations of the phases in our DFT code, 15 runs (96 atoms): 59 to 405 s each on 8 vCPUs (AMD EPYC 9755).", "r²SCAN+rVV10 single points in our DFT code, with a search for lower electronic states and Bader charges (96 atoms): 2,260 s on 8 vCPUs (AMD EPYC 9755).", "the phases, bands and saddle relaxed again in r²SCAN, in our DFT code, with steps from PET-MAD (96 atoms): 2,620 s on 8 vCPUs (AMD EPYC 9755).", "tighter r²SCAN relaxations of the phases in our DFT code (96 atoms): 311 s on 8 vCPUs (AMD EPYC 9755).", "r²SCAN single points in our DFT code, with a search for lower electronic states (96 atoms): 1,093 s on 8 vCPUs (AMD EPYC 9755).", "the phases, bands and saddle relaxed again in PBEsol, in our DFT code, with steps from PET-MAD (96 atoms): 1,794 s on 8 vCPUs (AMD EPYC 9755).", "tighter PBEsol relaxations of the phases in our DFT code (96 atoms): 205 s on 8 vCPUs (AMD EPYC 9755).", "PBEsol single points in our DFT code, with a search for lower electronic states (96 atoms): 289 s on 8 vCPUs (AMD EPYC 9755).", "the phases, bands and saddle relaxed again in LDA, in our DFT code, with steps from PET-MAD (96 atoms): 2,759 s on 8 vCPUs (AMD EPYC 9755).", "tighter LDA relaxations of the phases in our DFT code (96 atoms): 175 s on 8 vCPUs (AMD EPYC 9755).", "LDA single points in our DFT code, with a search for lower electronic states (96 atoms): 204 s on 8 vCPUs (AMD EPYC 9755).", "HSE06 single points in our DFT code, with a search for lower electronic states, 2 runs (96 atoms): 73 to 89 s each on one H100.", "r²SCAN+rVV10 single points in our DFT code, with a search for lower electronic states, 2 runs (96 atoms): 308 to 377 s each on 8 vCPUs (AMD EPYC 9755)."]}